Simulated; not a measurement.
{"formula": "Y3CoAu", "space_group": "C2/m", "property": "relaxed structure and formation energy", "method": {"name": "r²SCAN", "program": "our DFT code", "known_error": "On magnetic metals in our tests, it missed measured formation enthalpies by 0.08 eV per atom and volumes by 2% on average. Its competing phases and elements may have used any of our builds. Put on one zero, their energies agreed within 0.13 meV per atom in nine of ten, but about one magnetic run in fifty ended in another state."}, "notes": ["A learned potential took the relaxation's first steps, and DFT finished it. No distortion of lower symmetry was looked for, except any that an order of spins or orbitals brings, so the crystal may be unstable against one.", "The values with spin–orbit coupling rest on a further run, with no atom moved and the spins started along c. All the others leave it out. In our tests on six compounds, our DFT code and VASP differed by 0.01 eV per atom on average in the coupling's effect on the formation energy.", "The hull is built from a list of measured and predicted phases of these elements, in the same method. Most of those were relaxed by a learned potential and then loosely by DFT, which in a few left the potential's cell as it was.", "In our tests the cohesive energies of 22 transition metals missed by 0.4 eV per atom on average, and a compound carries its elements' errors in proportion.", "The states at the Fermi level are averaged over about 0.1 eV.", "A label such as Y1 counts that element's sites, in the structure's order.", "The formation energy is relative to hcp Y (ferromagnetic in r²SCAN, unlike the real metal; the moments lower that metal by about 40 meV per Y atom), ferromagnetic fcc Co (lower in r²SCAN than its usual form) and fcc Au.", "Our list of phases has no other structure of this formula, so none was compared.", "r²SCAN puts the magnetic metals Cr, Fe and Co too low in energy beside many of their compounds, so one that has been made can seem unstable, most of all where that element is among its competing phases. In our tests, the formation energies of CoSb, Co₂P, Zr₂Co, HfCo₂, FeGe, FeSi and Cr₃Si lay about 0.1 to 0.2 eV per atom above measured ones, but those of Pt's alloys with Cr or Fe (CrPt₃, FePt, FePt₃ and Fe₃Pt) lay about as far below.", "r²SCAN can give a metal moments that are too large, or that the real one lacks, and can choose the wrong order."], "caution": "Some of these results are doubtful; see the notes after them.", "structure": {"cell": {"a": 10.069, "b": 6.351, "c": 8.438, "beta": 116.17}, "sites": [["Y", "4i", 0.0193, 0, 0.2215], ["Y", "4i", 0.2909, 0, 0.665], ["Y", "4i", 0.3199, 0, 0.1433], ["Co", "4g", 0, 0.3215, 0], ["Au", "4h", 0, 0.2741, 0.5]], "relaxed_in": "r²SCAN", "before_relaxation": {"source": "a calculated one from the Alexandria database", "space_group": "C2/m", "cell": {"a": 10.1, "b": 6.319, "c": 8.473, "beta": 116.26}, "sites": [["Y", "4i", 0.0185, 0, 0.2185], ["Y", "4i", 0.2925, 0, 0.6678], ["Y", "4i", 0.3174, 0, 0.1406], ["Co", "4g", 0, 0.3187, 0], ["Au", "4h", 0, 0.2729, 0.5]]}}, "values": {"formation_energy_eV_per_atom": -0.345, "energy_above_hull_meV_per_atom": 127, "cohesive_energy_eV_per_atom": 4.45, "band_gap_eV": 0.0, "states_at_fermi_level_per_eV_per_atom": 0.89, "unenhanced_sommerfeld_coefficient_mJ_per_K2_per_mol_of_atoms": 2.09, "density_g_per_cm3": 7.17, "volume_Å3_per_atom": 24.21, "magnetic_order": "antiferromagnetic", "kind_of_order_is_decided_in_this_method": false, "net_moment_μB_per_formula_unit": 0.0, "formation_energy_with_spin_orbit_eV_per_atom": -0.358, "band_gap_with_spin_orbit_eV": 0.0, "states_at_fermi_level_with_spin_orbit_per_eV_per_atom": 0.92, "dimensions_of_bonding": 3, "is_polar": false, "nearest_neighbours_Å": {"Co–Co": 2.27, "Y–Co": 2.72, "Au–Au": 2.87}, "neighbours": {"Y1": "2 Co at 2.72 Å (97° apart), 2 Au at 3.00 Å and 9 Y at 3.37 to 3.66 Å", "Y2": "2 Co at 2.91 Å, 4 Au (2 at 3.15 and 2 at 3.32 Å) and 5 Y at 3.52 to 3.65 Å", "Y3": "4 Co (2 at 2.82 and 2 at 3.55 Å), 2 Au at 3.10 Å and 5 Y at 3.37 to 3.66 Å", "Co": "1 Co at 2.27 Å and 8 Y (6 at 2.72 to 2.91 and 2 at 3.55 Å)", "Au": "2 Au at 2.87 and 3.48 Å and 8 Y at 3.00 to 3.32 Å"}, "lowest_mixture_of_other_formulas": [{"formula": "Y2Au", "space_group": "Pnma", "share_of_atoms": 0.6, "formation_energy_eV_per_atom": -0.709, "structure_is_from": "the Materials Project"}, {"formula": "YCo", "space_group": "R-3m", "share_of_atoms": 0.4, "formation_energy_eV_per_atom": -0.116, "structure_is_from": "the Materials Project"}], "energy_above_that_mixture_meV_per_atom": 127}, "notes_on_the_results": {"notes": ["The magnetic order is undecided, since the lowest states are too close to rank with confidence."]}, "run_times": {"relaxation_and_ground_state": ["The learned potential PET-OMat, first guess at the structure, which DFT may not use (10 atoms): 13 s on 4 vCPUs (Intel Xeon).", "Our DFT code, r²SCAN single point, 2 runs (10 atoms): 21 s (196 k-points, light settings) and 39 s (48 k-points, spin-polarised) on 4 vCPUs (Intel Xeon).", "Our DFT code, r²SCAN single point, 17 runs (spin-polarised): from 11 s (10 atoms, 192 k-points, light settings) to 2.5 min (20 atoms, 192 k-points) on 16 vCPUs, summing to 12 min.", "Our DFT code, r²SCAN relaxation, 2 runs (spin-polarised): 42 s (10 atoms, 189 k-points, 6 steps) and 94 s (20 atoms, 192 k-points, 5 steps) on 16 vCPUs (AMD EPYC).", "Our DFT code, r²SCAN single point with band energies (20 atoms, 192 k-points, bands at 155 k-points, spin-polarised): 83 s on 16 vCPUs (AMD EPYC).", "Our DFT code, r²SCAN single point with density of states (20 atoms, 48 k-points, 384-point k-mesh for the density of states, spin-polarised): 1.8 min on 16 vCPUs (Intel Xeon).", "Our DFT code, r²SCAN+SOC single point with density of states (20 atoms, 48 k-points, 384-point k-mesh for the density of states): 2.1 min on 16 vCPUs (AMD EPYC).", "Together these used 5.4 vCPU-hours."]}}